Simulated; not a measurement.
{"formula": "FeAgSb6", "space_group": "C2/m", "property": "band gap", "method": {"name": "HSE06, without phonons or spin–orbit coupling", "program": "dft", "known_error": "In our tests HSE06 closed several narrow gaps, of up to 0.3 eV, and an optical one of 0.75 eV. A zero can also be false where the real crystal has a lower symmetry."}, "notes": ["The run keeps the crystal's symmetry, so it could miss a gap that needs orbitals or charges to order.", "The remaining notes are on the crystal's structure and ground state.", "r²SCAN puts the magnetic metals Cr, Fe and Co too low in energy beside many of their compounds, so one that has been made can seem unstable, most of all where that element is among its competing phases.", "r²SCAN+rVV10 can give a metal moments that are too large, or that the real one lacks, and can choose the wrong order."], "caution": "Some of these results are doubtful; see the notes after them.", "values": {"band_gap_eV": 0.0, "sizes_of_the_largest_moments_within_atomic_spheres_μB": {"Fe": 2.16}}, "structure": {"cell": {"a": 13.175, "b": 9.257, "c": 9.393, "beta": 134.16}, "sites": [["Fe", "4e", 0.25, 0.25, 0], ["Ag", "4f", 0.25, 0.25, 0.5], ["Sb", "4i", 0.1387, 0, 0.2888], ["Sb", "4i", 0.176, 0, 0.0194], ["Sb", "8j", 0.0164, 0.3441, 0.8599], ["Sb", "8j", 0.1527, 0.1591, 0.6702]], "relaxed_in": "r²SCAN+rVV10", "starting_structure": "a calculated one from the Alexandria database"}, "ground_state": {"method": "r²SCAN+rVV10", "program": "dft", "energy_above_hull_meV_per_atom": 95, "band_gap_eV": 0.0, "band_gap_with_spin_orbit_eV": 0.0, "magnetic_order": "ferromagnetic"}, "notes_on_the_results": {"notes": ["Neither spin has a gap at the Fermi level in HSE06.", "HSE06's result is from a start with a U on the d or f orbitals (but none in the result), which ends 4 meV per atom below the usual start, with no atom moved.", "The moments change markedly in HSE06: one on Fe is 2.16 μB, against 0.81 μB in r²SCAN+rVV10.", "HSE06's run for the gap ends with other moments than the ground state's: the net moment per formula unit goes from 0.69 to 1.76 μB."]}, "run_times": {"this_property": ["HSE06 single point with band energies, 2 runs (16 atoms, 32 k-points, bands at 7 k-points, spin-polarised): 90 s to 7.9 min each on 16 vCPUs.", "HSE06 single point (16 atoms, 32 k-points, spin-polarised): 84 s on 16 vCPUs (AMD EPYC).", "Together these used 2.9 vCPU-hours."]}}